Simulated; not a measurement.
{"formula": "KLiMnO2", "space_group": "C2/m", "property": "magnetocrystalline anisotropy and orbital moments", "method": {"name": "r²SCAN with spin–orbit coupling, in the projected form, by second variation", "program": "dft", "known_error": "On insulators with first-row d³ or high-spin d⁵ ions in our tests, it missed the measured anisotropy by up to 0.35 meV per magnetic atom. On eight of those in the DFT code, second variation missed by up to 0.13 meV, which was half of that crystal's measured value, and gave the wrong sign for one with a tiny anisotropy. r²SCAN has no unique form for spins that can tilt. On 60 random magnets with small cells, in the DFT code but with older PAW data and coarser k-meshes, the spin–orbit part in its multicollinear form, which we trust less, differed from the projected form's by a median of 21%, and had the other sign for 6. In the projected form, second variation came within 10% of self-consistent runs for 56 of the 58 of those that had both."}, "notes": ["Spin–orbit coupling is added to the collinear state by second variation. In r²SCAN the spin moments within atomic spheres are Mn ±3.81 μB. This calculation leaves out the U, so its moments and gap differ from the ground state's. Without spin–orbit coupling, and on a rough k-mesh, the gap is about 2.0 eV.", "The anisotropy is for 0 K, and includes the dipolar energy. We haven't tested the orbital moments against measurements.", "The remaining notes are on the crystal's structure and ground state.", "In our tests on oxides of divalent Mn or Ni, the gap in r²SCAN with a U was mostly too narrow, by up to 1.8 eV.", "r²SCAN+U can choose the wrong magnetic order, or give one to a crystal that really has none."], "caution": "Some of these results are doubtful; see the notes after them.", "values": {"anisotropy_constant_MJ_per_m3": 0.097, "anisotropy_energy_meV_per_magnetic_atom": 0.041, "easy_axis": "[1 0.09 0.58]", "hard_axis": "[0.08 −0.30 1]", "direction_is_clear_of_the_known_error": false, "orbital_moments_μB": {"spins along [1 0.09 0.58]": {"Mn": 0.002}, "spins along [−0.01 1 0.05]": {"Mn": 0.001}}}, "structure": {"cell": {"a": 11.075, "b": 3.377, "c": 8.339, "beta": 120.73}, "sites": [["K", "4i", 0.1586, 0, 0.1313], ["Li", "4i", 0.3375, 0, 0.5547], ["Mn", "4i", 0.0447, 0, 0.6832], ["O", "4i", 0.1626, 0, 0.5586], ["O", "4i", 0.4685, 0, 0.1935]], "relaxed_in": "r²SCAN+U (U = 1.7 eV on Mn)", "starting_structure": "a calculated one from the Materials Project"}, "ground_state": {"method": "r²SCAN+U", "program": "dft", "energy_above_hull_meV_per_atom": 0, "magnetic_order": "antiferromagnetic"}, "notes_on_the_results": {"notes": ["In the calculated order, spins are opposed in all of the Mn–Mn pairs at 2.69 Å and in all at 3.38 Å. The real crystal's pattern can be another.", "The easiest direction comes out as [1 0.09 0.58]. Spins along [−0.01 1 0.05] cost 0.041 meV per magnetic atom more, and along [0.08 −0.30 1], the hardest, 0.069. The barrier between the first two is K = 0.097 MJ/m³. K is less than semilocal functionals usually miss by in an insulator, so which direction is easier isn't settled. The order has less symmetry than the crystal, and this is for the domain whose spins are reversed by the shortest step along [110] and kept by that along [1 −1 0].", "In meV per magnetic atom, the energy along [−0.01 1 0.05] less that along [1 0.09 0.58] is made of −0.009 from spin–orbit coupling in second variation and +0.050 from the dipolar fields between the atoms (without a sample's shape). Half the change in each element's spin–orbit energy is K +0.000, Li +0.000, Mn −0.018, O +0.008. That splits what two elements cause together equally between them, and would add up to the first part if second order were exact.", "Orbital moments are means over a site's atoms, projected on orthogonalised (Löwdin) atomic orbitals, in second variation, and positive where parallel to the atom's spin.", "The dipolar part is summed over the spin density of the run without spin–orbit coupling. It leaves out each atom's field on itself, taking an atom to be all the points that lie nearest to it. With touching spheres as the atoms, it would be +0.063 meV per magnetic atom, in place of +0.050.", "In its projected form, r²SCAN sees the spin density only along the direction that is being tested, so a tilt of the spins away from that direction has no exchange field.", "The finest k-mesh has 288 points, with a smearing of 0.05 eV. The directions are compared by their free energies at that smearing. The PAW data and the cutoff, of 594 eV, are the defaults of the DFT code.", "The remaining notes are on the crystal's structure and ground state.", "Learned potentials relaxed some other structures of this formula and put them higher, and DFT didn't calculate them, so one may still be lower."]}, "run_times": {"this_property": ["r²SCAN single point (20 atoms, 36 k-points, spin-polarised): 21 s on 4 vCPUs (Intel Xeon).", "NumPy and SciPy, dipolar sum over the spin density: 12 s on 4 vCPUs (Intel Xeon).", "r²SCAN single point with force-theorem magnetic anisotropy, continued from the converged state (20 atoms, 36 k-points, 288-point k-mesh for the non-self-consistent bands, spin-polarised): 5.5 min on 4 vCPUs (Intel Xeon).", "Together these used 24 vCPU-minutes."]}}